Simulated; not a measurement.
{"material": "amorphous SiO₂/largely crystalline HfO₂ with an oxide layer of 75% Tc and 25% B", "family": "dipole layers between amorphous silica and largely crystalline hafnia", "design": {"dopant": "B", "codopant": "Tc", "share": 75}, "added_cations_1e14_per_cm2": {"B": 1.81, "Tc": 5.44}, "method": "Learned potentials made this structure. NEP89 quenched the two films, and PET-MAD relaxed them, and then, with every mass set to 25 u, melted the middle of the stack at 5000 K, held it at 3200 K for 4.5 ps, cooled it to 1400 K in 9 ps and then to 100 K, and relaxed it. r²SCAN at 500 eV (PAW, Γ point, dipole correction) then relaxed it for up to 12 steps, towards 0.12 eV/Å. Atoms tagged 0 stayed where the potentials put them, and those tagged 2 moved as one body. The undoped stacks' and crystalline oxides' values were calculated beforehand in the DFT code, with the same PAW files. A threshold shift is the vacuum step of a blank, which is the same stack with a layer of HfO₂, less this stack's. In trials with Tc alone, no chain of bonds joined the silica to the hafnia in 8 of 11 cells. The shift of such a cell is that of two separate faces with the oxide between them, and not of a bonded gate stack.", "check_against_measurements": "This method missed its check: for six elements, differences between mean shifts were 0.32 V off, where 0.25 was allowed and predicting no change gives 0.44. That supports a large change's direction, and not its size. The other quantities are unchecked. No measured shift was compared for B. No measured shift was compared for Tc.", "limits": "There is no silicon channel, gate metal or fixed charge, and the layer was put at the interface by hand. The potentials have no explicit long-range electrostatics. PET-MAD's energies favour large dipoles more than r²SCAN's do, so it probably exaggerates differences between layers. The slab's free faces can set its gap. The melt's height is fixed by an assumed volume for each oxide, which the added thickness mostly repeats.", "note": "This is one small glass. Its step scatters from glass to glass by 0.6 to 1.2 V, depending on the layer, so only the mean of many is a prediction. A state's shares are as the DFT code divides it among the atoms, and another division would give other shares.", "zero_of_the_shifts": "The blank only adds HfO₂ to HfO₂, which should shift nothing, yet its vacuum step lies 0.26 ± 0.05 V from that of the stack with no layer, for an unknown cause. So the zero of these shifts is unsure by about that much, and those from the blank were mostly more negative than the measured ones.", "left_out_of_the_mean_because": "the gap was under 0.2 eV", "r2SCAN": {"vacuum_step_hafnia_less_silica_eV": -3.194, "slab_gap_eV": 0.01, "highest_filled_state_shares": {"O": 0.97, "Si": 0.03, "Hf": 0.0, "Tc": 0.0, "B": 0.0}, "lowest_empty_state_shares": {"O": 0.42, "Si": 0.0, "Hf": 0.03, "Tc": 0.54, "B": 0.0}, "threshold_shift_V": 1.624, "largest_force_left_eV_per_angstrom": 0.109, "dopants": {"B": {"effective_coordination_number": 2.99, "oxygen_bond_angstrom": 1.372, "share_of_its_oxygens_on_Si": 0.67, "share_of_its_oxygens_on_Hf": 0.33}, "Tc": {"effective_coordination_number": 3.82, "oxygen_bond_angstrom": 1.714, "share_of_its_oxygens_on_Si": 0.08, "share_of_its_oxygens_on_Hf": 0.38}}, "Si_O_Si_bridges": 44, "oxygens_on_one_Si": 8, "O_O_bonds": 0}, "structure_from_the_learned_potentials": {"cell_angstrom": [10.5, 10.5, 32.0], "elements": "O Si Si O O Si Si O O Si O O O O O O Si Si O O O O O Si O O O O O Si O O Si Si Si O O O O O Si O Si O O Si O Si O O O O O O Si Si Si O Si O Si O O O O O Si Si Si O O O O O O O Hf O O Hf Hf O Hf O Hf O O Hf O O O Hf O O Hf O Hf O O Hf O O O O Hf O O O Hf Hf O O O Hf O Hf O Hf O O O Hf O Hf O Hf O O O Hf O O Hf O O Hf O Hf O O O Hf O O Tc O O O O O O O O O O O B O O O O Tc O O O Tc O O Tc Tc O B O O O Tc", "tags": "01110110100100100000110011110000010110001101001101000110001101001101100012212112121121211212222111121122221221122221211121122112121112212211212211111111111111111111111111111111", "positions_angstrom": [[3.617, 1.126, 7.601], [1.623, 1.307, 10.933], [8.444, 0.474, 12.053], [8.383, 0.866, 10.498], [2.63, 7.328, 5.774], [6.67, 5.896, 12.31], [4.594, 2.616, 14.338], [6.095, 4.151, 6.011], [5.612, 5.816, 13.538], [1.507, 3.139, 6.397], [9.418, 0.23, 6.228], [1.85, 8.281, 10.15], [2.141, 4.634, 6.158], [0.182, 6.115, 6.22], [6.138, 2.779, 10.377], [10.441, 2.784, 6.065], [6.279, 2.517, 6.202], [1.749, 6.162, 6.55], [7.219, 9.412, 7.08], [8.988, 1.961, 8.151], [2.289, 0.008, 11.602], [7.546, 2.212, 18.02], [2.459, 2.173, 5.5], [8.832, 9.543, 7.181], [7.18, 4.372, 12.112], [4.143, 8.519, 11.251], [5.867, 6.502, 11.038], [1.586, 8.494, 12.702], [9.32, 8.074, 6.785], [2.61, 7.685, 8.87], [4.846, 8.746, 6.541], [6.202, 2.205, 7.8], [6.778, 5.261, 7.002], [8.227, 8.277, 13.346], [9.443, 6.507, 7.156], [0.426, 1.101, 9.885], [7.613, 1.784, 12.596], [1.699, 2.822, 7.992], [9.465, 6.393, 8.788], [7.808, 2.2, 5.75], [2.29, 0.898, 15.115], [5.016, 7.885, 18.202], [3.26, 8.761, 6.318], [7.933, 6.888, 12.559], [5.09, 1.649, 5.485], [9.194, 1.832, 6.526], [2.905, 1.834, 10.136], [2.549, 8.91, 11.452], [9.324, 9.931, 8.679], [9.789, 8.502, 13.753], [3.969, 6.852, 9.184], [2.619, 8.9, 7.795], [6.53, 4.688, 8.502], [10.038, 0.169, 12.42], [6.554, 2.878, 11.946], [3.077, 2.262, 8.628], [6.088, 8.315, 7.447], [6.265, 6.781, 6.957], [0.43, 9.537, 13.262], [1.927, 5.21, 11.436], [3.602, 1.123, 5.97], [5.188, 2.675, 12.836], [8.343, 5.433, 6.657], [1.749, 6.509, 8.158], [7.72, 9.58, 12.483], [7.422, 8.157, 14.715], [5.746, 3.326, 8.879], [9.434, 0.898, 9.297], [5.043, 7.577, 10.185], [5.972, 8.356, 9.08], [3.092, 10.142, 5.467], [4.138, 3.494, 8.728], [5.809, 3.921, 19.385], [0.207, 7.925, 24.509], [0.256, 9.676, 26.464], [1.88, 4.358, 20.901], [1.622, 9.674, 24.989], [2.711, 7.163, 20.03], [5.652, 9.799, 16.201], [6.87, 2.667, 25.008], [9.525, 8.139, 22.41], [5.459, 0.922, 24.519], [8.796, 4.336, 22.717], [2.82, 9.509, 18.967], [9.462, 4.418, 26.1], [4.494, 5.806, 22.456], [8.314, 9.672, 26.529], [2.347, 9.494, 21.167], [1.943, 2.614, 22.797], [7.982, 4.417, 24.721], [6.973, 3.329, 22.733], [6.87, 6.168, 25.007], [3.057, 9.672, 26.523], [8.316, 6.172, 26.529], [1.621, 2.673, 24.986], [6.561, 9.384, 22.851], [5.591, 7.528, 22.408], [3.499, 10.451, 15.63], [3.711, 0.706, 21.106], [6.874, 9.669, 25.003], [9.829, 5.986, 22.124], [5.334, 1.454, 15.227], [5.5, 2.668, 26.48], [5.455, 4.417, 24.521], [1.62, 6.174, 24.989], [2.736, 7.924, 24.705], [6.091, 9.611, 20.009], [7.985, 7.919, 24.716], [9.46, 7.92, 26.099], [5.932, 4.572, 21.503], [7.061, 6.069, 22.904], [5.456, 7.913, 24.52], [8.315, 2.667, 26.533], [9.462, 0.921, 26.098], [5.501, 6.166, 26.48], [2.551, 2.305, 20.752], [0.205, 4.423, 24.508], [2.968, 4.524, 22.629], [10.032, 4.209, 10.556], [1.581, 9.935, 22.908], [0.258, 2.673, 26.465], [0.95, 6.154, 20.843], [7.625, 7.82, 17.699], [4.204, 4.421, 26.101], [5.5, 9.67, 26.47], [6.97, 7.949, 19.519], [1.808, 6.133, 22.795], [2.739, 0.922, 24.703], [9.722, 2.73, 22.262], [4.204, 7.92, 26.101], [1.282, 5.458, 18.59], [3.914, 5.348, 18.134], [0.103, 0.978, 22.445], [2.735, 4.426, 24.705], [0.256, 6.172, 26.466], [5.563, 0.052, 21.588], [0.21, 0.927, 24.507], [4.205, 0.92, 26.1], [8.264, 8.014, 20.965], [9.089, 0.609, 15.844], [7.987, 0.92, 24.713], [6.322, 7.953, 16.249], [3.058, 2.673, 26.516], [3.058, 6.175, 26.52], [10.379, 0.312, 16.882], [1.218, 2.436, 12.036], [1.372, 1.353, 16.417], [2.592, 2.856, 18.768], [7.995, 4.441, 20.682], [10.4, 4.708, 13.231], [0.257, 9.176, 16.84], [4.824, 4.077, 15.023], [1.22, 10.493, 14.316], [9.71, 6.165, 19.51], [3.001, 2.162, 14.37], [5.37, 6.25, 15.826], [5.276, 5.373, 14.793], [7.943, 4.957, 17.764], [10.023, 3.464, 18.866], [1.192, 0.791, 20.721], [4.265, 3.379, 21.483], [3.294, 7.89, 18.499], [4.908, 1.484, 18.297], [5.963, 6.567, 20.56], [9.916, 0.688, 18.456], [6.208, 2.254, 19.03], [6.584, 1.598, 20.634], [9.293, 10.072, 22.476], [8.889, 4.679, 19.114], [2.497, 4.436, 17.926], [4.158, 8.831, 21.818], [4.853, 0.246, 15.692], [0.64, 8.189, 21.18], [2.199, 4.219, 16.299], [2.473, 7.544, 17.1], [0.636, 4.194, 11.812]]}, "structure_after_r2SCAN": {"cell_angstrom": [10.5, 10.5, 32.0], "elements": "O Si Si O O Si Si O O Si O O O O O O Si Si O O O O O Si O O O O O Si O O Si Si Si O O O O O Si O Si O O Si O Si O O O O O O Si Si Si O Si O Si O O O O O Si Si Si O O O O O O O Hf O O Hf Hf O Hf O Hf O O Hf O O O Hf O O Hf O Hf O O Hf O O O O Hf O O O Hf Hf O O O Hf O Hf O Hf O O O Hf O Hf O Hf O O O Hf O O Hf O O Hf O Hf O O O Hf O O Tc O O O O O O O O O O O B O O O O Tc O O O Tc O O Tc Tc O B O O O Tc", "tags": "01110110100100100000110011110000010110001101001101000110001101001101100012212112121121211212222111121122221221122221211121122112121112212211212211111111111111111111111111111111", "positions_angstrom": [[3.617, 1.126, 7.601], [1.596, 1.331, 10.915], [8.376, 0.534, 12.085], [8.324, 0.821, 10.506], [2.63, 7.328, 5.774], [6.596, 6.017, 12.414], [4.496, 2.81, 14.374], [6.095, 4.151, 6.011], [5.513, 6.007, 13.62], [1.507, 3.139, 6.397], [9.418, 0.23, 6.228], [1.82, 8.26, 10.151], [2.141, 4.634, 6.158], [0.182, 6.115, 6.22], [6.122, 2.855, 10.411], [10.441, 2.784, 6.065], [6.279, 2.517, 6.202], [1.749, 6.162, 6.55], [7.219, 9.412, 7.08], [8.988, 1.961, 8.151], [2.225, 0.021, 11.59], [7.188, 2.505, 18.454], [2.459, 2.173, 5.5], [8.832, 9.543, 7.181], [7.088, 4.489, 12.222], [4.091, 8.55, 11.245], [5.856, 6.592, 11.095], [1.513, 8.552, 12.718], [9.32, 8.074, 6.785], [2.61, 7.685, 8.87], [4.846, 8.746, 6.541], [6.202, 2.205, 7.8], [6.778, 5.261, 7.002], [8.16, 8.397, 13.521], [9.443, 6.507, 7.156], [0.371, 1.14, 9.91], [7.585, 1.885, 12.585], [1.699, 2.822, 7.992], [9.465, 6.393, 8.788], [7.808, 2.2, 5.75], [2.167, 1.098, 15.098], [4.566, 8.208, 18.408], [3.26, 8.761, 6.318], [7.846, 7.005, 12.745], [5.09, 1.649, 5.485], [9.194, 1.832, 6.526], [2.894, 1.826, 10.131], [2.487, 8.923, 11.45], [9.324, 9.931, 8.679], [9.739, 8.612, 13.86], [3.969, 6.852, 9.184], [2.619, 8.9, 7.795], [6.53, 4.688, 8.502], [9.972, 0.225, 12.442], [6.509, 2.986, 11.984], [3.077, 2.262, 8.628], [6.088, 8.315, 7.447], [6.265, 6.781, 6.957], [0.376, 9.615, 13.287], [1.52, 5.311, 11.639], [3.602, 1.123, 5.97], [5.153, 2.796, 12.9], [8.343, 5.433, 6.657], [1.749, 6.509, 8.158], [7.641, 9.686, 12.641], [7.403, 8.303, 14.934], [5.746, 3.326, 8.879], [9.388, 0.896, 9.31], [5.023, 7.612, 10.188], [5.972, 8.356, 9.08], [3.092, 10.142, 5.467], [4.138, 3.494, 8.728], [5.225, 3.99, 19.747], [-0.373, 8.191, 24.764], [-0.324, 9.942, 26.719], [1.396, 4.661, 21.2], [1.042, 9.94, 25.244], [2.202, 7.657, 20.423], [5.485, 9.992, 16.26], [6.29, 2.934, 25.263], [8.917, 8.354, 22.691], [4.879, 1.189, 24.774], [8.286, 4.584, 22.998], [2.379, 9.896, 19.303], [8.882, 4.685, 26.355], [3.983, 6.134, 22.663], [7.734, 9.938, 26.784], [1.834, 9.705, 21.444], [1.385, 2.905, 23.086], [7.402, 4.684, 24.976], [6.452, 3.541, 23.007], [6.29, 6.435, 25.262], [2.477, 9.939, 26.779], [7.736, 6.438, 26.784], [1.041, 2.94, 25.242], [6.058, 9.69, 23.204], [5.178, 7.875, 22.51], [3.343, 10.702, 15.75], [3.124, 0.979, 21.418], [6.294, 9.936, 25.258], [9.308, 6.215, 22.349], [5.197, 1.674, 15.328], [4.92, 2.934, 26.735], [4.875, 4.683, 24.776], [1.04, 6.441, 25.244], [2.156, 8.191, 24.96], [5.328, 9.541, 20.681], [7.405, 8.186, 24.971], [8.88, 8.187, 26.354], [5.384, 4.829, 21.82], [6.499, 6.294, 23.169], [4.876, 8.18, 24.776], [7.735, 2.934, 26.788], [8.883, 1.187, 26.353], [4.921, 6.432, 26.735], [1.967, 2.57, 21.086], [-0.375, 4.689, 24.763], [2.475, 4.845, 22.908], [9.678, 4.063, 10.906], [0.986, 10.193, 23.172], [-0.322, 2.94, 26.72], [0.478, 6.483, 21.108], [7.219, 8.128, 18.0], [3.624, 4.688, 26.357], [4.92, 9.936, 26.725], [6.368, 8.144, 19.742], [1.274, 6.434, 23.075], [2.159, 1.188, 24.958], [9.18, 2.974, 22.543], [3.624, 8.187, 26.357], [0.845, 5.806, 18.953], [3.468, 5.644, 18.408], [-0.483, 1.181, 22.696], [2.155, 4.692, 24.96], [-0.324, 6.438, 26.721], [4.911, 0.352, 22.089], [-0.37, 1.194, 24.762], [3.625, 1.187, 26.355], [7.462, 8.175, 21.412], [8.892, 1.118, 15.722], [7.407, 1.186, 24.968], [6.146, 8.16, 16.356], [2.478, 2.939, 26.771], [2.478, 6.441, 26.776], [10.126, 0.764, 16.807], [1.227, 2.455, 12.042], [1.194, 1.645, 16.327], [2.164, 3.185, 19.091], [7.494, 4.654, 20.951], [10.278, 4.405, 13.574], [-0.158, 9.603, 16.866], [4.66, 4.28, 15.059], [1.157, 10.605, 14.328], [9.155, 6.482, 19.766], [2.903, 2.342, 14.348], [5.185, 6.467, 15.899], [5.125, 5.579, 14.864], [7.296, 5.282, 18.115], [9.523, 3.866, 19.055], [0.617, 1.075, 20.996], [3.748, 3.611, 21.863], [2.833, 8.269, 18.759], [4.597, 1.588, 18.417], [5.44, 6.68, 20.717], [9.687, 1.277, 18.347], [5.755, 2.39, 19.321], [6.065, 1.591, 20.868], [8.707, 10.284, 22.73], [8.34, 5.002, 19.39], [2.035, 4.758, 18.252], [3.55, 9.167, 22.401], [4.7, 0.473, 15.781], [0.007, 8.461, 21.465], [1.702, 4.529, 16.639], [1.877, 7.932, 17.452], [0.408, 4.116, 12.041]]}, "run_times": ["melt and quench of 2 cells with the learned potential PET-MAD, 64 runs (176 atoms): 3,810 to 7,221 s each on 4 vCPUs (AMD EPYC).", "r²SCAN relaxation, 127 runs (176 atoms): 197 to 989 s each on 16 vCPUs (AMD EPYC, Intel Xeon).", "HSE06 single point, 3 runs (176 atoms): 1,290 to 1,454 s each on 16 vCPUs (AMD EPYC, Intel Xeon)."]}